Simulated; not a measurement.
{"formula": "CrMnP", "space_group": "Pnma", "property": "orbital make-up of the electronic states", "method": {"name": "r²SCAN, with Löwdin's projections of the states", "program": "our DFT code", "known_error": "In our tests on 61 crystals, our DFT code and VASP agreed within 0.05 eV on a centre and 1 point on a share nine times in ten, but another choice of orbitals often changes a share by 10 to 60% of itself, and typically moves a centre by 0.1 eV, or by 0.3 for an early metal's d and 0.7 for a metal's p."}, "notes": ["Our DFT code projects the states on free atoms' orbitals, made orthogonal by Löwdin's method, and our own script averages over energy, so counts and shares are approximate.", "A shell's centre is the mean energy of the middle 80% of its filled states, over all its element's atoms, and its marks are the means around their 10% and 90% points. Its count includes its share of the bonds, so a formally empty shell has one too.", "Energies are from the Fermi level, and states are counted down to −12 eV, or −17 for Cr 3d and P 3p. A shell may have gaps between its marks, so its centre is a mean and needn't be a level. Weight in a distant band can pull a mark far out, and the centre too.", "Densities of states are of both spins, and are converged to about 5%, except beside narrow peaks and in dips. Those at the Fermi level are averaged over about 0.1 eV, so beside a steep edge they take in its tail.", "The rest of the states lies in shells that aren't named, such as most elements' outer s, or in no orbital, as between the atoms. Most metals' empty p shells aren't projected on, so their neighbours' counts and shares take in part of that weight.", "The remaining notes are on the crystal's structure and ground state.", "r²SCAN can give a metal moments that are too large, or that the real one lacks, and can choose the wrong order.", "r²SCAN's large moments on Cr made several metals' volumes over 5% too large in our tests."], "caution": "The crystal's structure or ground state is in some doubt; see the notes after the results.", "values": {"filled_shells": {"Cr 3d": {"electrons_per_atom": 5.2, "centre_eV": -2.35, "lower_mark_eV": -5.6, "upper_mark_eV": -0.7}, "Mn 3d": {"electrons_per_atom": 6.0, "centre_eV": -2.33, "lower_mark_eV": -5.2, "upper_mark_eV": -0.7}, "P 3p": {"electrons_per_atom": 3.8, "centre_eV": -5.34, "lower_mark_eV": -7.2, "upper_mark_eV": -2.8}}, "states_at_the_fermi_level_per_eV_per_atom": 0.39, "mean_states_per_eV_per_atom_in_ranges_from_the_fermi_level": {"−1.5 to 0 eV": 0.88, "−0.3 to 0 eV": 0.45, "0 to 0.3 eV": 0.4, "0 to 1.5 eV": 0.73}, "shares_at_the_fermi_level_percent": {"Mn 3d": 48, "Cr 3d": 39, "P 3p": 7, "the rest": 6}, "states_at_the_fermi_level_per_eV_per_atom_of_its_element": {"Cr 3d": 0.45, "Mn 3d": 0.56, "P 3p": 0.086}}, "structure": {"cell": {"a": 6.071, "b": 3.432, "c": 6.886}, "sites": [["Cr", "4c", 0.0353, 0.25, 0.1664], ["Mn", "4c", 0.1389, 0.25, 0.5565], ["P", "4c", 0.2601, 0.25, 0.8617]], "relaxed_in": "r²SCAN", "starting_structure": "a calculated one from the Open Quantum Materials Database"}, "ground_state": {"method": "r²SCAN", "program": "our DFT code", "energy_above_hull_meV_per_atom": 0, "magnetic_order": "antiferromagnetic"}, "notes_on_the_results": {"notes": ["Within 1.5 eV of the Fermi level the density of states, per eV and atom and averaged over about 0.1 eV, is highest (1.53) at −1.20 eV. Within 1.5 eV of the Fermi level it is lowest (0.37) at +0.05 eV.", "The remaining notes are on the crystal's structure and ground state.", "A non-collinear magnetic order, of which none was calculated, is likely to be lower.", "In its magnetic order, a distortion shifts atoms by up to 0.04 Å, which is averaged out in the structure that is given."]}, "run_times": {"this_property": ["Our DFT code, r²SCAN single point with density of states (24 atoms, 150 k-points, 1,140-point k-mesh for the density of states, spin-polarised): 3.5 min on 16 vCPUs (AMD EPYC)."]}}